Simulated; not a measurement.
{"formula": "LiScO2", "space_group": "I4_1/amd", "property": "point defect", "of": {"defect": "Zr on Sc's site"}, "method": {"name": "r²SCAN supercell at one k-point, searched from several starting structures in PBEsol, relaxed in VASP, given its energies by single points in our DFT code, corrected for its size, and set against HSE06's band edges", "program": "VASP 6.6.1 for the supercells' structures, with our DFT code for their energies, our DFT code for the band edges and the permittivity, and pydefect 0.10.1 for the correction", "known_error": "Twenty donors' levels were 0.15 eV from measured ones on average, but the seven deeper than 0.1 eV were 0.4 off and the worst 1.4; formation energies were 0.5 eV off for Schottky and Frenkel pairs, nearly all in halides, and a like calculation of neutral oxygen vacancies was 0.8 eV off. All those tests but the oxygen vacancies' had VASP's energies for the supercells, and not our DFT code's. The cells weren't relaxed again in our DFT code, which would usually change the energies only slightly. A capture's relaxation and emission peak are more sensitive to that."}, "notes": ["Charges from +1 to −3 were calculated, in a supercell of 96 atoms whose images lie 10.0 Å apart. There, at one mean-value k-point, away from Γ, VASP relaxed 21 defect structures with PBEsol, and then, with r²SCAN, the best at each charge that the defect held. A relaxation stops, often at its first step in the second functional, once it is predicted to gain under 4 meV more in the first or 8 meV in the second, and that gain is counted. One that runs out of steps may have up to 50 meV left. The size correction (after Kumagai and Oba) uses a static permittivity of 17 to 35 by axis.", "The remaining notes are on the crystal's structure and ground state.", "The gap in r²SCAN is typically 20 to 30% too narrow, by our tests."], "caution": "Some of these results are doubtful; see the notes after them.", "structure": {"origin_choice": 2, "cell": {"a": 4.18, "c": 9.277}, "sites": [["Li", "4a", 0, 0.75, 0.125], ["Sc", "4b", 0, 0.25, 0.375], ["O", "8e", 0, 0.25, 0.1461]], "relaxed_in": "r²SCAN", "starting_structure": "a calculated one from the Materials Project"}, "values": {"host_band_gap_eV": 5.75, "stable_charges": [1, 0, -1, -2], "further_charges_may_be_stable": true, "transition_levels": [{"charges": "+1/0", "above_valence_band_eV": 5.15, "below_conduction_band_eV": 0.6, "kind": "electron localised at the defect"}, {"charges": "0/-1", "above_valence_band_eV": null, "below_conduction_band_eV": null}, {"charges": "-1/-2", "above_valence_band_eV": 5.65, "below_conduction_band_eV": 0.1}], "formation_energy_with_fermi_level_at_valence_band_top_eV": {"+1": -4.4, "0": 0.75, "-1": 6.22, "-2": 11.88}, "formation_energy_with_fermi_level_in_mid_gap_eV": -1.53, "growth_for_these_energies": {"favours_the_defect": "most", "chemical_potentials_from_elements_at_0_K_eV": {"Zr": -0.14, "Sc": -1.35}, "in_equilibrium_with": ["solid ZrO (structure by analogy)", "solid Li₂ZrO₃ from the Materials Project"]}, "unpaired_electrons": {"+1": 0, "0": 1, "-1": 0, "-2": 1}, "capture_of_a_carrier": {"charge_before": 0, "captures": "hole", "zero_phonon_line_eV": 5.15, "relaxation_energy_eV": 1.14, "mean_phonon_energy_meV": 67, "huang_rhys_factor": 17.0, "classical_barrier_to_nonradiative_capture_eV": 3.52, "emission_peak_if_radiative_eV": 4.01, "emission_width_at_300_K_eV": 0.7}}, "ground_state": {"method": "r²SCAN", "program": "our DFT code", "energy_above_hull_meV_per_atom": 0, "magnetic_order": "none"}, "notes_on_the_results": {"notes": ["Aligned by the mean electrostatic potential, HSE06's valence-band top lies 0.72 eV below r²SCAN's, and its conduction-band bottom 0.49 eV above r²SCAN's, whose gap is 4.55 eV with the supercell's settings. Unless it is said below, a deep level stays put while those edges move, so its depth changes by that edge's shift.", "The formation energies and levels are from single points in our DFT code with r²SCAN, at the same k-point, on the structures that VASP relaxed: the perfect cell's and the defect's at charges of +1, 0, −1, −2 and −3, and also as the trapped electron distorts it. The elements' energies are our DFT code's too, as the chemical potentials are. The structures, the spins, the orbitals that decide which states count and the relaxation that follows a capture are VASP's. So are r²SCAN's own gap and band edges above, and the energy by which the perfect crystal traps a carrier, which therefore compares only roughly with the energies here.", "At the level (+1/0) the electron is localised on a single Zr (one with 6 O neighbours). Its energy is taken from the orbital that it fills, in the distorted cell with that orbital empty, since r²SCAN would spread it out, and moves with the conduction-band bottom from r²SCAN to HSE06. The level (0/−1) isn't settled, since if the localised electron comes out too deep, it comes out too near the conduction band. The crossing (+1/−1) doesn't depend on that, and lies 5.31 eV above the valence-band top.", "At a charge of +1, it has 6 O at 2.08 to 2.12 Å, where Sc had 6 O at 2.11 Å. At a charge of −1, it has 6 O at 2.10 to 2.25 Å, where Sc had 6 O at 2.11 Å. At a charge of −2, with one unpaired electron and 54% of the atoms' spin on one Zr and one Sc, it has 6 O at 2.13 to 2.29 Å, where Sc had 6 O at 2.11 Å. At a charge of 0 the defect has the localised electron. 48% of its orbital is on one Zr, with 29% in all on two Sc nearby. The Zr's 6 bonds to O, of 2.08 to 2.12 Å, lengthen by between 0.01 and 0.12 Å.", "At a charge of 0 the defect can capture a hole from the valence-band top, which frees 5.15 eV. The atoms then move, by 2.1 amu^½ Å in mass-weighted distance, and give 1.14 eV to phonons, so the emission peaks at 4.01 eV. Of that relaxation, 0.39 eV is the correction for the cell's size, mostly for the ions' polarisation beyond it. The motion and its forces are only those within the cell. By the forces that set off that motion, the phonons' mean energy is 67 meV, and so the Huang–Rhys factor is 17. That makes the band 0.65 eV wide at half its height in the cold, and 0.70 eV at 300 K. The two states' parabolas cross 3.5 eV up, which is the classical barrier to capture without light. Any error in HSE06's gap passes into these energies. Stiff modes rule the phonons' mean energy, so the Huang–Rhys factor is a lower bound. This isn't the light of a transition within Zr's own d or f shells, which wasn't calculated. The hole is taken from its band's edge, though by this method it first traps itself in this crystal, by 0.43 eV, which would lower the zero-phonon line by as much. In our tests in GaN, this method's emission peaks were 0.15 to 0.9 eV too low.", "Where Zr has a partly filled d or f shell, its levels are less sure, since r²SCAN misplaces such a shell. That near the conduction-band bottom, and at so high a charge, (−1/−2) may not lie in the gap at all, given the error of the correction for the cell's size.", "These further numbers aren't settled. A state at a charge of −3 isn't counted, since this method can't put a further, loosely held electron on the same footing as the trapped first one. If it is counted, then by r²SCAN's own states, at +1, 0, −1, −2 and −3, without the trapped one, (−2/−3) lies 0.05 eV below the conduction-band bottom.", "By this method an electron also traps itself in the perfect crystal, by 0.19 eV, so no more than the rest of its depth binds it to the defect.", "These numbers aren't settled, and are only for information. Counted from the valence-band top, the runs put the level (0/−1) at 5.48 eV.", "O₂ is taken as no richer than at 1000 K and 1 bar, and all else is at 0 K. With the Fermi level less than 4.40 eV above the valence-band top its energy is below zero, so it would form until it had pushed the Fermi level back.", "The level (−1/−2) lies inside r²SCAN's own conduction band, and would leave the gap if it moved with that edge to HSE06's. By this method, the last electron at a charge of −2 is bound hardly more deeply, if at all, than one that traps itself in the perfect crystal, which gains 0.19 eV with its self-interaction avoided. So it may belong or pass to the host, and that charge may not be stable. The charges 0 and −1 are stable by 0.16 eV at most, which is within this method's error, so they may not all be stable. Each charge's spin was chosen at a k-point that splits degenerate levels, and in PBEsol unless another came close there, so a higher one may be the true one. Only the nearest neighbours are listed, so longer bonds may be left out. HSE06 often makes so wide a gap too narrow, by a few tenths of an eV or, in the widest, by over 2 eV, so levels may lie further from one edge or both than is given, and one just inside the true gap may be missed. The edges' error also passes into the formation energies of charged states, and of those with a shallow or localised carrier.", "The remaining notes are on the crystal's structure and ground state.", "Learned potentials relaxed some other structures of this formula and put them higher, and DFT didn't calculate them, so one may still be lower."]}, "run_times": {"this_property": ["Our DFT code, r²SCAN single point (8 atoms, 128 k-points): 4 s on 4 vCPUs (Intel Xeon 6975P-C).", "Our DFT code, HSE06 single point with band energies (8 atoms, 75 k-points, bands at 2 k-points): 14 s on 16 vCPUs (Intel Xeon).", "Our DFT code, r²SCAN single point with band energies (8 atoms, 245 k-points, bands at 4 k-points): 10 s on 4 vCPUs (Intel Xeon).", "Our DFT code, r²SCAN DFPT Γ-point phonons, permittivity and Born charges with their ground state (8 atoms, 128 k-points, further k-points of its own for the field's response): 22 s on 4 vCPUs (AMD EPYC).", "pydefect, finite-size charge corrections, 27 runs: 1 to 8 s each on 4 vCPUs (AMD EPYC), summing to 93 s.", "Our DFT code, r²SCAN single point, 7 runs (96 atoms, 1 k-point): from 32 s to 93 s (spin-polarised, charged cell) on 4 vCPUs (Intel Xeon), summing to 6.4 min.", "Our DFT code, r²SCAN single point with band energies (8 atoms, 245 k-points, bands at 22 k-points): 5 s on 4 vCPUs (Intel Xeon).", "Its runs, timed or not, include those on the perfect crystal, and any on an element, but not those behind its hull of competing phases."]}}